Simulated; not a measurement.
{"formula": "Sc2Pt2GaGe3", "space_group": "Cm", "property": "optical response and colour of a metal", "method": {"name": "r²SCAN", "program": "dft", "known_error": "In our tests on 21 metals, its reflectance near 633 nm missed the measured one by 4 percentage points in the median, but by 19 to 28 in copper, TiN and AuAl₂, and in an earlier test by 38 in VN."}, "notes": ["The spectrum is that of independent particles, without local fields or spin–orbit coupling. The free electrons' damping isn't calculated, but taken as 0.1 eV. The transitions between bands are smeared by 0.1 eV, and their lifetimes, which would smooth peaks and dips, are left out.", "A reflectance is a flat surface's at normal incidence, and the colour is that of its mirror reflection in daylight. They and ε are means over polarisations. The film is free-standing and has that mean ε, and the sunlight is AM1.5G. The sphere is far smaller than the wavelength, and a value for a range is a mean over photon energy.", "The lowest plasmon is taken as the first energy at which ε₁ rises through zero with an ε₂ under 2, or under 5 if that zero is sharp. The strongest peak of energy loss can lie far higher. Over 8 eV ε₁ often grazes zero, so the plasmon can be many eV wide, and another zero could have counted. Its energy hasn't been tested against measurement."], "caution": "The crystal's structure or ground state is in some doubt; see the notes after the results.", "structure": {"cell": {"a": 10.478, "b": 4.094, "c": 6.533, "beta": 96.5}, "sites": [["Sc", "2a", 0, 0, 0], ["Sc", "2a", 0.1864, 0, 0.5101], ["Pt", "2a", 0.2638, 0, 0.0223], ["Pt", "2a", 0.9099, 0, 0.5187], ["Ga", "2a", 0.4665, 0, 0.3012], ["Ge", "2a", 0.5091, 0, 0.7091], ["Ge", "2a", 0.7194, 0, 0.2283], ["Ge", "2a", 0.7516, 0, 0.7939]], "relaxed_in": "r²SCAN", "starting_structure": "a calculated one from the Open Quantum Materials Database"}, "values": {"unscreened_plasma_energy_of_free_electrons_eV": 3.32, "least_unscreened_plasma_energy_over_polarisations_eV": 2.46, "polarisation_of_plasmon_and_onset": "in the direction in which the crystal conducts best", "lowest_plasmon_eV": 17.35, "interband_onset_eV": null, "reflectance_percent": {"450 nm": 50, "550 nm": 52, "633 nm": 52, "650 nm": 52}, "permittivity_at_633_nm": {"ε1": 6.4, "ε2": 23}, "interband_ε2": {"0.5 eV": 38, "0.75 eV": 34, "1 eV": 38, "1.25 eV": 25, "1.5 eV": 23, "2 eV": 22, "3 eV": 16, "5 eV": 10}, "colour_CIELAB": {"L*": 78, "a*": -1, "b*": 2, "C*": 2}, "sunlight_absorbed_by_an_opaque_piece_percent": 46, "daylight_through_a_10_nm_film_percent": 20, "width_of_hyperbolic_range_eV": 0.0, "absorption_of_a_small_sphere_in_water_um2_per_um3": {"400 to 700 nm": 12, "700 to 1350 nm": 4.8}, "mean_interband_ε2_from_800_to_2500_nm": 31}, "ground_state": {"method": "r²SCAN", "program": "dft", "energy_above_hull_meV_per_atom": 90, "magnetic_order": "none"}, "notes_on_the_results": {"notes": ["The free electrons' plasma energy is 3.32 eV (4.1 along b, 3.2 at 41° from c and 2.5 at 48° from a). The plasmon is given for light polarised in the direction in which the crystal conducts best. That polarisation's ε₁ first rises through zero at 0.83 eV, but with an ε₂ of 27 that is too damped to count as a plasmon. The lowest zero that is sharp, or has little loss, is the plasmon at 17.35 eV.", "Up to 8 eV, the mean ε₂ of the transitions between bands has a local peak of 38 at 0.5 eV. For light polarised in the direction in which the crystal conducts best, the ε₂ of the transitions between bands is already over 1 at 0.3 eV, the lowest energy that is looked at, so no onset is given. A clear window, in which it stays under 1 just above the plasmon, is looked for only where the plasmon lies under 5 eV.", "At 633 nm, depending on the polarisation, the reflectance runs from 49 to 57%, a contrast of 8 points.", "The absorption of a small sphere of it in water has no strong, clear peak between 0.5 and 5 eV, but rises to 53 μm² per μm³ by 5 eV. The sphere's plasmon needs ε₁ near −3.5 and a small ε₂.", "From 2.07 eV to 4.33 eV, ε₁ is negative for one polarisation and positive for another, and that is the widest of several such stretches. But to count as hyperbolic it has to be larger in size than ε₂ in both, and no such range is 0.05 eV wide. Within that stretch it comes nearest at 3.88 eV, where ε is −2.5 + 14i along c and 2.0 + 13i perpendicular to the bc plane.", "The remaining notes are on the crystal's structure and ground state.", "The crystal's relaxation moved far from the starting structure."]}, "run_times": {"this_property": ["r²SCAN single point with independent-particle optics (8 atoms, 540 k-points, 270-point k-mesh for the optics, 119 bands, k·p interpolation between the k-points): 2.0 min on 4 vCPUs (AMD EPYC)."]}}